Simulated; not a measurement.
{"formula": "In3SbS6", "space_group": "P2_1/m", "property": "electric field gradients and quadrupole couplings", "method": {"name": "r²SCAN+rVV10", "program": "dft", "known_error": "In our tests on 74 crystals, 83 quadrupole couplings of various elements lay typically 10% from the measured ones, and within 25% four times in five, though small ones can be far off."}, "notes": ["The gradients are for atoms at rest. Vzz is the tensor's principal value of largest size. A coupling is the size of eQVzz/h, for the isotope's tabulated quadrupole moment Q (Stone, IAEA, INDC(NDS)-0833, 2021). A site's number counts its element's sites in the structure's order.", "Spin–orbit coupling is left out, which can move the gradients at and beside In and Sb. In our tests it moved some heavy elements' by next to nothing, and Bi's in Bi₂Se₃ by over half.", "The remaining notes are on the crystal's structure and ground state.", "The gap in r²SCAN+rVV10 is typically 20 to 30% too narrow, by our tests."], "caution": "Some of these results are doubtful; see the notes after them.", "structure": {"cell": {"a": 10.661, "b": 3.86, "c": 12.473, "beta": 116.46}, "sites": [["In", "2e", 0.0291, 0.25, 0.1329], ["In", "2e", 0.221, 0.25, 0.7122], ["In", "2e", 0.6214, 0.25, 0.4693], ["Sb", "2e", 0.4109, 0.25, 0.0914], ["S", "2e", 0.014, 0.25, 0.7531], ["S", "2e", 0.3506, 0.25, 0.3914], ["S", "2e", 0.4747, 0.25, 0.7447], ["S", "2e", 0.6462, 0.25, 0.0893], ["S", "2e", 0.8346, 0.25, 0.4343], ["S", "2e", 0.8372, 0.25, 0.9185]], "relaxed_in": "r²SCAN+rVV10", "starting_structure": "a calculated one from the Alexandria database"}, "values": {"sites": {"In1": {"Vzz_1e21_V_per_m2": 8.47, "asymmetry": 0.25, "isotope": "115In", "quadrupole_coupling_size_MHz": 158, "highest_NQR_line_MHz": 26.2}, "In2": {"Vzz_1e21_V_per_m2": -9.93, "asymmetry": 0.75, "isotope": "115In", "quadrupole_coupling_size_MHz": 185, "highest_NQR_line_MHz": 29.4}, "In3": {"Vzz_1e21_V_per_m2": 9.26, "asymmetry": 0.94, "isotope": "115In", "quadrupole_coupling_size_MHz": 173, "highest_NQR_line_MHz": 26.6}, "Sb": {"Vzz_1e21_V_per_m2": -15.3, "asymmetry": 0.04, "Vzz_axis": "at 12° to its shortest bond (to S)", "isotope": "121Sb", "quadrupole_coupling_size_MHz": 201, "highest_NQR_line_MHz": 60.3}, "S1": {"Vzz_1e21_V_per_m2": -11.2, "asymmetry": 0.32, "isotope": "33S", "quadrupole_coupling_size_MHz": 18.8, "highest_NQR_line_MHz": 9.55}, "S2": {"Vzz_1e21_V_per_m2": -2.78, "asymmetry": 0.37, "isotope": "33S", "quadrupole_coupling_size_MHz": 4.66, "highest_NQR_line_MHz": 2.39}, "S3": {"Vzz_1e21_V_per_m2": -4.85, "asymmetry": 0.01, "isotope": "33S", "quadrupole_coupling_size_MHz": 8.14, "highest_NQR_line_MHz": 4.07}, "S4": {"Vzz_1e21_V_per_m2": 5.36, "asymmetry": 0.29, "isotope": "33S", "quadrupole_coupling_size_MHz": 9.0, "highest_NQR_line_MHz": 4.56}, "S5": {"Vzz_1e21_V_per_m2": 6.51, "asymmetry": 0.95, "isotope": "33S", "quadrupole_coupling_size_MHz": 10.9, "highest_NQR_line_MHz": 6.23}, "S6": {"Vzz_1e21_V_per_m2": -3.23, "asymmetry": 0.1, "isotope": "33S", "quadrupole_coupling_size_MHz": 5.43, "highest_NQR_line_MHz": 2.72}}}, "ground_state": {"method": "r²SCAN+rVV10", "program": "dft", "energy_above_hull_meV_per_atom": 32, "magnetic_order": "none"}, "notes_on_the_results": {"notes": ["By Löwdin's projections, Sb's p orbital along the axis of Vzz holds 0.83 electrons, and the two across it 0.73 each on average. These counts move charge from anions to cations, so they compare only between sites with like neighbours, and to about 0.03 electron. In our tests an imbalance of under 0.2 electron followed the gradient poorly.", "Where the asymmetry is near 1, Vzz's sign and axis say little."]}, "run_times": {"this_property": ["r²SCAN+rVV10 single point with electric field gradients (20 atoms, 84 k-points): 14 s on 16 vCPUs (AMD EPYC).", "r²SCAN+rVV10 single point (20 atoms, 84 k-points): 11 s on 16 vCPUs (AMD EPYC).", "Together these used 6.7 vCPU-minutes."]}}